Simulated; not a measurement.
{"formula": "AgMnF6", "space_group": "I4/mmm", "property": "effective masses", "method": {"name": "r²SCAN+U without spin–orbit coupling or phonons, as the bare bands' conductivity masses, averaged over each edge's carriers at 300 K", "program": "The DFT code and BoltzTraP2 26.3.1", "known_error": "We have no test on magnets, whose masses depend strongly on the functional and the U."}, "notes": ["A carrier's mass is the harmonic mean over directions.", "The distance to the next band is the least at one k-point, among the states within 0.1 eV of the edge.", "The moments are held in their order, which a real crystal may have lost at 300 K. Another order, even of nearly the same energy, can halve or double a heavy mass.", "Values are capped at 50 mₑ. A heavier mass is only rough, and the interpolation's noise can make it far too light.", "These masses can depend strongly on the U, and with the same U two codes differed by a quarter in one of our tests. Real carriers in such a crystal may hop as small polarons, which are left out.", "The remaining notes are on the crystal's structure and ground state.", "r²SCAN+U can choose the wrong magnetic order, or give one to a crystal that really has none."], "caution": "Some of these results are doubtful; see the notes after them.", "values": {"electron_mass_mₑ": 0.75, "electron_masses_by_direction_mₑ": {"in the ab plane": 0.5, "along c": "over 50"}, "electron_density_of_states_mass_mₑ": 1.8, "effective_density_of_conduction_states_at_300_K_per_cm3": 6.3e+19, "distance_to_the_next_conduction_band_of_its_spin_eV": 2.6, "hole_mass_mₑ": 0.93, "hole_masses_by_direction_mₑ": {"in the ab plane": 2.7, "along c": 0.4}, "hole_density_of_states_mass_mₑ": 2.2, "effective_density_of_valence_states_at_300_K_per_cm3": 8.2e+19, "distance_to_the_next_valence_band_of_its_spin_eV": 0.29}, "structure": {"cell": {"a": 5.533, "c": 8.3}, "sites": [["Ag", "2a", 0, 0, 0], ["Mn", "2b", 0, 0, 0.5], ["F", "4e", 0, 0, 0.2845], ["F", "8h", 0.2661, 0.2661, 0]], "relaxed_in": "r²SCAN+U (U = 1.7 eV on Mn)", "starting_structure": "a calculated one from the Alexandria database"}, "ground_state": {"method": "r²SCAN+U", "program": "dft", "energy_above_hull_meV_per_atom": 58, "magnetic_order": "antiferromagnetic"}, "notes_on_the_results": {"notes": ["Electrons: 0.50 mₑ in the ab plane and 24000 along c, with a harmonic mean of 0.75. Their density-of-states mass, with all bands and valleys, is 1.84 mₑ. At the edge's own wavevector, the next band of its spin lies 2.73 eV higher. Among the states within 0.1 eV of the edge, that vertical distance falls to about 2.60 eV.", "The gap of these bands, 0.10 eV, is well under HSE06's, 1.93, but HSE06 can overstate the gaps of such compounds, so either may be the nearer.", "The real crystal may be a metal, without these band edges.", "The magnetic cell is twice as large as the crystal's primitive cell. That folds the bands, so the next band can be the same one, brought from another wavevector.", "The remaining notes are on the crystal's structure and ground state.", "The crystal's relaxation began in space group Fm-3m with 8 atoms in the primitive cell, and didn't keep that symmetry.", "The crystal lies 58 meV per atom above another structure of this formula, one from our own calculations in space group P-1.", "Against the structure on which the magnetic orders were first compared, the lowest one's relaxation strains the crystal by up to 3.1% and shifts atoms by up to 0.09 Å.", "The crystal has moments on Ag, which has no U, and in our tests on such compounds so narrow a gap in r²SCAN+U was typically a seventh of HSE06's."]}, "run_times": {"this_property": ["r²SCAN+U single point with band energies, 7 runs (16 atoms, 150 k-points, spin-polarised): from 6 s (bands at 1 k-point) to 39 s (bands at 320 k-points) on 16 vCPUs (AMD EPYC), summing to 3.0 min.", "BoltzTraP2, band interpolation and Boltzmann transport (16 atoms, 8 bands, 784 irreducible k-points): 21 s on 4 vCPUs (Intel Xeon).", "Together these used 50 vCPU-minutes."]}}